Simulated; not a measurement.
{"formula": "C18H32MnN2O8P2", "space_group": "P-1", "property": "Bader charges", "method": {"name": "r²SCAN+rVV10, with Bader's analysis of the density", "program": "our DFT code", "known_error": "In our tests on over 100 crystals, our DFT code's and VASP's mean charges of an element differed by 0.01 e in the median, and by about 0.3 e at most, in perchlorates, where our DFT code's match a calculation with all the electrons."}, "notes": ["Sites are numbered by element in the order of the structure's list, and are given only where an element's atoms differ by 0.05 e or more.", "A Bader charge is not an oxidation state: in a salt it's usually smaller, and in an alloy it also counts how the atoms share the space.", "Our own script averages the atoms' charges, and gives any maximum of the density on a bond between two like atoms of a non-metal or metalloid to those atoms.", "The remaining notes are on the crystal's structure and ground state.", "Without a U, the gap in r²SCAN+rVV10 of a compound with moments on an open d shell can be several times too narrow.", "r²SCAN+rVV10 can choose the wrong magnetic order, or give one to a crystal that really has none."], "caution": "The crystal's structure or ground state is in some doubt; see the notes after the results.", "values": {"mean_charges_e": {"N": -1.35, "H": 0.15, "Mn": 1.58, "C": 0.05, "P": 3.61, "O": -1.46}, "charges_of_unlike_sites_e": {"H1": 0.09, "H2": 0.02, "H3": 0.0, "H4": 0.63, "H5": 0.02, "H6": 0.06, "H7": -0.01, "H8": 0.65, "H9": 0.01, "H10": 0.67, "H11": -0.01, "H12": 0.03, "H13": 0.08, "H14": 0.11, "H15": 0.01, "H16": 0.02, "C1": -0.02, "C2": 0.54, "C3": -0.03, "C4": -0.55, "C5": -0.02, "C6": -0.03, "C7": 0.56, "C8": -0.01, "C9": -0.01, "O1": -1.28, "O2": -1.55, "O3": -1.48, "O4": -1.53}, "mean_basin_volumes_Å3": {"N": 13.8, "H": 5.8, "Mn": 10.0, "C": 10.0, "P": 3.5, "O": 16.9}}, "structure": {"cell": {"a": 6.561, "b": 8.665, "c": 10.166, "alpha": 78.41, "beta": 84.64, "gamma": 80.74}, "sites": [["N", "2i", 0.1971, 0.9823, 0.8096], ["H", "2i", 0.0271, 0.0884, 0.2838], ["H", "2i", 0.0227, 0.5227, 0.8123], ["H", "2i", 0.032, 0.5389, 0.636], ["H", "2i", 0.0251, 0.2871, 0.0374], ["H", "2i", 0.0766, 0.349, 0.7416], ["H", "2i", 0.1712, 0.9213, 0.4972], ["H", "2i", 0.1885, 0.7221, 0.3866], ["H", "2i", 0.2587, 0.2479, -0.0084], ["H", "2i", 0.2699, 0.5279, 0.4763], ["H", "2i", 0.3184, 0.5113, 0.9571], ["H", "2i", 0.3126, 0.2975, 0.3676], ["H", "2i", 0.3453, 0.3167, 0.191], ["H", "2i", 0.3373, 0.9379, 0.32], ["H", "2i", 0.4465, 0.0466, 0.8857], ["H", "2i", 0.4527, 0.6357, 0.3747], ["H", "2i", 0.5337, 0.3715, 0.2802], ["Mn", "1a", 0, 0, 0], ["C", "2i", 0.0152, 0.5327, 0.2679], ["C", "2i", 0.1256, 0.9476, 0.7015], ["C", "2i", 0.2385, 0.9533, 0.5792], ["C", "2i", 0.2475, 0.5397, 0.2642], ["C", "2i", 0.2932, 0.6115, 0.3821], ["C", "2i", 0.3681, 0.3718, 0.2751], ["C", "2i", 0.3879, 0.021, 0.7974], ["C", "2i", 0.4371, 0.9966, 0.5644], ["C", "2i", 0.4891, 0.9703, 0.3213], ["P", "2i", 0.3278, 0.6655, 0.1075], ["O", "2i", 0.1407, 0.2002, 0.0419], ["O", "2i", 0.2296, 0.8354, 0.1074], ["O", "2i", 0.2325, 0.6062, 0.9908], ["O", "2i", 0.4377, 0.3612, 0.9116]], "relaxed_in": "r²SCAN+rVV10", "starting_structure": "a measured one from the Crystallography Open Database"}, "ground_state": {"method": "r²SCAN+rVV10", "program": "our DFT code", "energy_above_hull_meV_per_atom": 115, "magnetic_order": "ferromagnetic", "kind_of_order_is_decided_in_this_method": false}, "notes_on_the_results": {"notes": ["The basins leave out 2% of the cell, where the density is under 0.001 electrons per bohr³.", "The remaining notes are on the crystal's structure and ground state.", "Its volume ends 7% smaller than in the measured structure from which it began. The calculation leaves out thermal and zero-point expansion.", "The magnetic order is undecided, since the lowest states are too close to rank with confidence."]}, "run_times": {"this_property": ["Our DFT code, r²SCAN+rVV10 single point with Bader charges (63 atoms, 80 k-points, spin-polarised): 2.4 min on 16 vCPUs (AMD EPYC)."]}}